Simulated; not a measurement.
{"formula": "Ti6C5F", "space_group": "C2/m", "property": "electric field gradients and quadrupole couplings", "method": {"name": "r²SCAN", "program": "dft", "known_error": "In our tests on 74 crystals, 83 quadrupole couplings of various elements lay typically 10% from the measured ones, and within 25% four times in five, though small ones can be far off."}, "notes": ["The gradients are for atoms at rest. Vzz is the tensor's principal value of largest size. A coupling is the size of eQVzz/h, for the isotope's tabulated quadrupole moment Q (Stone, IAEA, INDC(NDS)-0833, 2021). A site's number counts its element's sites in the structure's order."], "caution": "Some of these results are doubtful; see the notes after them.", "values": {"sites": {"Ti1": {"Vzz_1e21_V_per_m2": 6.02, "asymmetry": 0.13, "Vzz_axis": "towards a neighbouring C", "isotope": "49Ti", "quadrupole_coupling_size_MHz": 35.9, "highest_NQR_line_MHz": 7.69}, "Ti2": {"Vzz_1e21_V_per_m2": 6.17, "asymmetry": 0.14, "Vzz_axis": "towards a neighbouring C", "isotope": "49Ti", "quadrupole_coupling_size_MHz": 36.8, "highest_NQR_line_MHz": 7.88}, "C1": {"Vzz_1e21_V_per_m2": -1.52, "asymmetry": 0.19}, "C2": {"Vzz_1e21_V_per_m2": 0.89, "asymmetry": 0.25}, "C3": {"Vzz_1e21_V_per_m2": -0.2, "asymmetry": 0.86}, "F": {"Vzz_1e21_V_per_m2": -0.79, "asymmetry": 0.33}}}, "structure": {"cell": {"a": 5.364, "b": 9.257, "c": 5.344, "beta": 109.83}, "sites": [["Ti", "4i", 0.231, 0, 0.7689], ["Ti", "8j", 0.2337, 0.1798, 0.242], ["C", "2a", 0, 0, 0], ["C", "4g", 0, 0.3356, 0], ["C", "4h", 0, 0.1672, 0.5], ["F", "2d", 0, 0.5, 0.5]], "relaxed_in": "r²SCAN", "starting_structure": "a guess, made by putting other elements into another crystal's structure, and relaxing or resizing it with learned potentials"}, "ground_state": {"method": "r²SCAN", "program": "dft", "energy_above_hull_meV_per_atom": 11, "magnetic_order": "none"}, "notes_on_the_results": {"notes": ["At C1, C2, C3 and F, a coarser mesh of k-points may change the gradient by up to a quarter, or by 0.04 × 10²¹ V/m² where it is small.", "Where the asymmetry is near 1, Vzz's sign and axis say little."]}, "run_times": {"this_property": ["r²SCAN single point with electric field gradients, 2 runs (12 atoms): 10 s (9×9×9 k-mesh) and 20 s (12×12×12 k-mesh) on 16 vCPUs (AMD EPYC)."]}}